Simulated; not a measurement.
{"fragment": "H", "formula": "H", "covered_by": "O*, 16 in the cell, or 10.9 a nm²", "face": "θ-CuAl₂(001)", "about": "Part of a network of reactions for the thermal atomic layer deposition of CuAl2 on itself. The slab was cut from the crystal at rev-vdW-DF2's lattice (a = 6.044, c = 4.870 Å), and is 7.1 Å thick, with its lowest 55% of atoms held and Al outermost. In rev-vdW-DF2 it had the lowest surface energy of 29 endings of 9 low-index faces that aren't polar, each in its smallest cell, at chemical potentials midway between those of the film's equilibria with its two neighbouring solids. In rev-vdW-DF2's tests of this slab with Cl, CO and an adatom, a finer k-mesh than the energies' moved an energy of adsorption by up to 0.07 eV (5.8%), a wider cell (where the site was the same) by 0.02 eV (1.8%), and more held layers by 0.10 eV (8.0%), where the percentages are of those energies' mean size. The film is taken to be this form of the crystal, though it may grow in another, or be amorphous.", "method": "Plane-wave PAW DFT in our DFT code. rev-vdW-DF2 made the structures and vibrations, from starts that learned potentials proposed, and r²SCAN+rVV10, optB88-vdW and RPBE are single points on those structures. optB88-vdW is close kin to rev-vdW-DF2, so their agreement shows little. RPBE has no dispersion, so it binds large fragments too weakly, to the slab and to each other. A star marks what is adsorbed. Energies are electronic, with no zero-point energy unless they say so. PET-MAD ran with D3 dispersion. The slab is Al64Cu24, with its lowest 48 atoms held, in a cell of 1.46 nm² by 22.5 Å, with a dipole correction. Its k-mesh is 3×3 for structures and 3×3 for energies, which are extrapolated from a Gaussian smearing of 0.2 eV. Each energy had a search for lower electronic states. rev-vdW-DF2's also tested for a magnet, and the other methods have spin only where it found one. In a bond or a structure the slab's atoms are marked (s) and the layer's (l), and z is from the slab's highest atom under the layer alone. Atoms count as bonded within 1.22 times the sum of their covalent radii plus 0.1 Å, and hollows of different stacking aren't told apart. Wavenumbers are with the slab held still, so by the reduced mass the stretch of a bond to one of its atoms is too low, by up to about half where that atom is much the lighter. The layer is held still too, so the stretch of a heavy atom's bond to one of its light atoms can be several times too low. The layer's copies are spectators, and whatever the equation names is added to them. Every structure has that same count, which stay whole on the slab but are arranged anew, and its energy is taken against the layer alone, as its own search arranged it, which needn't be the lowest way. What is added can squeeze the spectators into the rest of a small cell, which can cost more than on a wide face at this coverage. Only a metal atom that is added, bare or in a complex, may bond to spectators, and not if one of its ligands is their like. Any other bond to one counts as another species, and so as another step. Whether such a layer would form, or last at a process's temperature, isn't tested here.", "the_layer_alone_in_rev-vdW-DF2": {"copies_by_their_bonds": {"O to 3 Al": 11, "O to 2 Al": 4, "O to 2 Al and 1 Cu": 1}, "it_rebuilds_the_face": "It moves atoms of the slab by up to about 1.8 Å."}, "known_errors": ["Against 9 binding energies of H, O and small molecules on Ru, Rh and Ir, derived from measurements, the mean absolute error was 0.33 eV (29% of the mean size) in rev-vdW-DF2, 0.49 (43%) in r²SCAN+rVV10, 0.33 (29%) in optB88-vdW and 0.29 (25%) in RPBE. In rev-vdW-DF2, all of them were too strong. RPBE's error is mostly that of NH₃ and two alkanes, which it binds too weakly or not at all. In rev-vdW-DF2, 7 differences between them of over 0.2 eV (0.61 on average) were 25% off, and 100% had the right sign. So rev-vdW-DF2 missed our pass mark (0.2 eV and 25%, with differences under 50% off and 85% right in sign). Trends between faces are barely tested. No measured case had a halogen, a precursor or a large ligand, or was on Mo or a compound.", "That check is of clean faces. Among spectators only two values were checked, water's binding among O on Ru and CO's barrier to burning among O on Rh (with 0.44 of a layer, against the measured 0.5), and the mean absolute error was 0.18 eV (20% of the mean size) in rev-vdW-DF2, 0.33 (37%) in r²SCAN+rVV10, 0.18 (21%) in optB88-vdW and 0.27 (30%) in RPBE. These are too few for a pass.", "A lower arrangement may exist. A fragment that is no step's reactant has seldom had such a start.", "Of 161 random states and tops on covered faces, a search twice as long from another seed found one lower by over 0.1 eV for 29 (18%), by 1.12 eV at most, and only a higher one for 25. It found one for 1 of the 2 that had none.", "In 14 random cases with no spin in the narrower cells, VASP's r²SCAN+rVV10 gave the saddles' heights over their two ends within 0.008 eV of this program's on average (1.0% of their mean size), and 0.04 eV at worst."], "search": "The learned potential PET-MAD relaxed 56 starts, and then 32 changes to the lowest. Some were set aside, as it bonded to a spectator (1 start). Another learned potential relaxed the lowest again. DFT relaxed 5 of the proposed structures.", "reaction": "0.5 H2(g) → H*", "its_energy_eV": {"covered": {"rev-vdW-DF2": -0.31, "r²SCAN+rVV10": -0.49, "optB88-vdW": -0.3, "RPBE": -0.14, "range": "0.35 eV, 113% of their mean size (0.19 eV without RPBE)", "signs": "agree"}, "clean": {"rev-vdW-DF2": -0.09, "r²SCAN+rVV10": -0.07, "optB88-vdW": -0.14, "RPBE": -0.03}}, "rise_from_the_clean_face_eV": {"rev-vdW-DF2": -0.21, "r²SCAN+rVV10": -0.42, "optB88-vdW": -0.16, "RPBE": -0.11, "range": "0.31 eV, 138% of their mean size (0.26 eV without RPBE)", "signs": "agree"}, "in_rev-vdW-DF2": {"bonded": "H to 1 Al and 1 Cu", "bonded_on_the_clean_face": "H to 1 Al", "bonds_to_the_slab_Å": {"H1–Cu(s)": [1.56], "H1–Al(s)": [1.82]}, "bader_charge_e": -0.52, "work_function_eV": {"the_layer_alone": 4.5, "with_it": 4.4}, "wavenumbers_cm-1": "528 1031 1660", "to_the_nearest_spectators_Å": ["H1–O(l) 2.52", "H1–O(l) 2.58", "H1–O(l) 2.71"], "structure_Å": "H1 0.00 0.00 -1.09; Cu(s) 0.04 0.39 -2.60; Al(s) -1.47 -1.06 -1.25; O(l) -2.44 0.31 -0.55; O(l) 1.78 -1.17 0.37; O(l) -0.72 -2.52 -0.39"}, "notes_on_the_results": {"doubts": ["H*, with the layer, moves an atom of the slab by about 1.87 Å, so it doesn't simply lie on the face as that was cut."]}, "run_times": ["a search for a fragment's layers with the learned potential PET-MAD (120 atoms): 2,505 s on 16 vCPUs (AMD EPYC).", "anneals by molecular dynamics, and relaxations with a learned potential, and not DFT (104 atoms): 102 s on one shared H100.", "relaxations with a learned potential, and not DFT, 2 runs (104 to 105 atoms): 1 to 2 s each on one shared H100.", "rev-vdW-DF2 relaxation of a slab in our DFT code, 10 runs (104 to 105 atoms): 108 to 346 s each on 16 vCPUs (AMD EPYC, Intel Xeon).", "rev-vdW-DF2 single point on a slab in our DFT code, with a search for lower electronic states, 3 runs (104 to 105 atoms): 130 to 244 s each on 16 vCPUs (AMD EPYC, Intel Xeon).", "a search for a fragment's poses with the learned potential PET-MAD (89 atoms): 40 s on 16 vCPUs (AMD EPYC).", "a search for a fragment's poses among spectators with the learned potential PET-MAD (105 atoms): 476 s on 16 vCPUs (Intel Xeon).", "r²SCAN+rVV10 single point on a slab in our DFT code, with a search for lower electronic states, 2 runs (104 to 105 atoms): 146 to 231 s each on 16 vCPUs (AMD EPYC).", "optB88-vdW single point on a slab in our DFT code, with a search for lower electronic states, 2 runs (104 to 105 atoms): 33 to 37 s each on 16 vCPUs (AMD EPYC).", "RPBE single point on a slab in our DFT code, with a search for lower electronic states, 2 runs (104 to 105 atoms): 32 to 42 s each on 16 vCPUs (AMD EPYC).", "rev-vdW-DF2 force constants of an adsorbate by finite differences in our DFT code (105 atoms): 536 s on 16 vCPUs (Intel Xeon)."]}